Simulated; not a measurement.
{"fragment": "CO", "formula": "CO", "covered_by": "O*, 8 in the cell, or 7.9 a nm²", "face": "Rh(111)", "about": "Part of a network of reactions for the thermal atomic layer deposition of Rh on itself. The slab was cut from the crystal at rev-vdW-DF2's lattice (a = 3.811 Å), and is 6.6 Å thick, with its lowest 50% of atoms held. In rev-vdW-DF2's tests of this slab with Cl, CO and an adatom, a finer k-mesh than the energies' moved an energy of adsorption by up to 0.01 eV (0.6%), a wider cell (where the site was the same) by 0.04 eV (2.1%), and more held layers by 0.06 eV (3.0%), where the percentages are of those energies' mean size. The clean slab has no moment in rev-vdW-DF2, but r²SCAN+rVV10 has a magnetic state that is 3 meV an atom lower, which isn't used.", "method": "Plane-wave PAW DFT in our DFT code. rev-vdW-DF2 made the structures and vibrations, from starts that learned potentials proposed, and r²SCAN+rVV10, optB88-vdW and RPBE are single points on those structures. optB88-vdW is close kin to rev-vdW-DF2, so their agreement shows little. RPBE has no dispersion, so it binds large fragments too weakly, to the slab and to each other. A star marks what is adsorbed. Energies are electronic, with no zero-point energy unless they say so. PET-MAD ran with D3 dispersion. The slab is Rh64, with its lowest 32 atoms held, in a cell of 1.01 nm² by 22.5 Å, with a dipole correction. Its k-mesh is 2×2 shifted for structures and 3×3 shifted for energies, which are extrapolated from a Gaussian smearing of 0.2 eV. Each energy had a search for lower electronic states. rev-vdW-DF2's also tested for a magnet, and the other methods have spin only where it found one. In a bond or a structure the slab's atoms are marked (s) and the layer's (l), and z is from the slab's highest atom under the layer alone. Atoms count as bonded within 1.22 times the sum of their covalent radii plus 0.1 Å, and hollows of different stacking aren't told apart. Wavenumbers are with the slab held still, so by the reduced mass the stretch of a bond to one of its atoms is too low, by up to about half where that atom is much the lighter. The layer is held still too, so the stretch of a heavy atom's bond to one of its light atoms can be several times too low. The layer's copies are spectators, and whatever the equation names is added to them. Every structure has that same count, which stay whole on the slab but are arranged anew, and its energy is taken against the layer alone, as its own search arranged it, which needn't be the lowest way. What is added can squeeze the spectators into the rest of a small cell, which can cost more than on a wide face at this coverage. Only a metal atom that is added, bare or in a complex, may bond to spectators, and not if one of its ligands is their like. Any other bond to one counts as another species, and so as another step. Whether such a layer would form, or last at a process's temperature, isn't tested here.", "the_layer_alone_in_rev-vdW-DF2": {"copies_by_their_bonds": {"O to 3 Rh": 8}}, "known_errors": ["Against 9 binding energies of H, O and small molecules on Ru, Rh and Ir, derived from measurements, the mean absolute error was 0.33 eV (29% of the mean size) in rev-vdW-DF2, 0.49 (43%) in r²SCAN+rVV10, 0.33 (29%) in optB88-vdW and 0.29 (25%) in RPBE. In rev-vdW-DF2, all of them were too strong. RPBE's error is mostly that of NH₃ and two alkanes, which it binds too weakly or not at all. In rev-vdW-DF2, 7 differences between them of over 0.2 eV (0.61 on average) were 25% off, and 100% had the right sign. So rev-vdW-DF2 missed our pass mark (0.2 eV and 25%, with differences under 50% off and 85% right in sign). Trends between faces are barely tested. No measured case had a halogen, a precursor or a large ligand, or was on Mo or a compound.", "That check is of clean faces. Among spectators only two values were checked, water's binding among O on Ru and CO's barrier to burning among O on Rh (with 0.44 of a layer, against the measured 0.5), and the mean absolute error was 0.18 eV (20% of the mean size) in rev-vdW-DF2, 0.33 (37%) in r²SCAN+rVV10, 0.18 (21%) in optB88-vdW and 0.27 (30%) in RPBE. These are too few for a pass.", "A lower arrangement may exist. A fragment that is no step's reactant has seldom had such a start.", "Of 161 random states and tops on covered faces, a search twice as long from another seed found one lower by over 0.1 eV for 29 (18%), by 1.12 eV at most, and only a higher one for 25. It found one for 1 of the 2 that had none.", "In 14 random cases with no spin in the narrower cells, VASP's r²SCAN+rVV10 gave the saddles' heights over their two ends within 0.008 eV of this program's on average (1.0% of their mean size), and 0.04 eV at worst."], "search": "The learned potential PET-MAD relaxed 56 starts, and then 32 changes to the lowest. Another learned potential relaxed the lowest again. DFT relaxed 5 of the proposed structures.", "reaction": "CO(g) → CO*", "its_energy_eV": {"covered": {"rev-vdW-DF2": -1.38, "r²SCAN+rVV10": -1.6, "optB88-vdW": -1.34, "RPBE": -0.9, "range": "0.70 eV, 54% of their mean size (0.26 eV without RPBE)", "signs": "agree"}, "clean": {"rev-vdW-DF2": -2.1, "r²SCAN+rVV10": -2.3, "optB88-vdW": -2.0, "RPBE": -1.58}}, "rise_from_the_clean_face_eV": {"rev-vdW-DF2": 0.72, "r²SCAN+rVV10": 0.7, "optB88-vdW": 0.66, "RPBE": 0.69, "range": "0.06 eV, 9% of their mean size (0.06 eV without RPBE)", "signs": "agree"}, "in_rev-vdW-DF2": {"bonded": "C to 1 Rh", "bonded_on_the_clean_face": "C to 3 Rh", "bonds_to_the_slab_Å": {"C1–Rh(s)": [1.85]}, "own_bonds_Å": {"C1–O2": 1.15}, "bader_charge_e": -0.03, "bader_charges_e": {"C1": 1.03, "O2": -1.06}, "work_function_eV": {"the_layer_alone": 6.42, "with_it": 6.41}, "wavenumbers_cm-1": "58 63 394 408 424 2030", "to_the_nearest_spectators_Å": ["C1–O(l) 3.07", "C1–O(l) 3.14", "C1–O(l) 3.29"], "structure_Å": "C1 0.00 0.00 1.87; O2 -0.01 0.01 3.02; Rh(s) 0.04 -0.04 0.02; O(l) -2.58 1.51 1.20; O(l) 2.71 1.42 1.18; O(l) 0.04 -3.21 1.17"}, "run_times": ["a search for a fragment's layers with the learned potential PET-MAD (84 atoms): 712 s on 16 vCPUs (AMD EPYC).", "anneals by molecular dynamics, and relaxations with a learned potential, and not DFT (72 atoms): 113 s on one shared H100.", "relaxations with a learned potential, and not DFT, 2 runs (72 to 74 atoms): 1 to 2 s each on one shared H100.", "rev-vdW-DF2 relaxation of a slab in our DFT code, 10 runs (72 to 74 atoms): 29 to 135 s each on 16 vCPUs (AMD EPYC, Intel Xeon).", "rev-vdW-DF2 single point on a slab in our DFT code, with a search for lower electronic states, 3 runs (72 to 74 atoms): 22 to 877 s each on 16 vCPUs (AMD EPYC, Intel Xeon).", "a search for a fragment's poses with the learned potential PET-MAD (66 atoms): 106 s on 16 vCPUs (AMD EPYC).", "a search for a fragment's poses among spectators with the learned potential PET-MAD (74 atoms): 126 s on 16 vCPUs (AMD EPYC).", "r²SCAN+rVV10 single point on a slab in our DFT code, with a search for lower electronic states, 2 runs (72 to 74 atoms): 107 to 438 s each on 16 vCPUs (AMD EPYC, Intel Xeon).", "optB88-vdW single point on a slab in our DFT code, with a search for lower electronic states, 2 runs (72 to 74 atoms): 33 to 58 s each on 16 vCPUs (AMD EPYC).", "RPBE single point on a slab in our DFT code, with a search for lower electronic states, 2 runs (72 to 74 atoms): 30 to 74 s each on 16 vCPUs (AMD EPYC, Intel Xeon).", "rev-vdW-DF2 force constants of an adsorbate by finite differences in our DFT code (74 atoms): 264 s on 16 vCPUs (AMD EPYC)."]}